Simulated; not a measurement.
{"formula": "P", "space_group": "C2/m", "property": "spin–orbit splittings at the band edges", "method": {"name": "r²SCAN with spin–orbit coupling", "program": "dft", "known_error": "In our tests on 11 semiconductors with no atom heavier than tellurium, r²SCAN's split-off energies were typically 5% under the measured ones (in Carrier and Wei, arXiv:cond-mat/0403409), while its gaps are usually too narrow, and its spin splittings have had only one test against measurement (Sakano et al., arXiv:1205.3005)."}, "notes": ["The bands, and so the gap, were made self-consistent with spin–orbit coupling, with no atom moved.", "The crystal has an inversion, which with time reversal keeps every level twofold, so no band's spins are split.", "Coordinates of k are in the reciprocal axes of the conventional cell.", "The remaining notes are on the crystal's structure and ground state.", "In a crystal of molecules, the gap in r²SCAN+rVV10 was typically 35 to 45% narrower than by G₀W₀ in our tests."], "caution": "The crystal's structure or ground state is in some doubt; see the notes after the results.", "values": {"r²SCAN_gap_without_the_coupling_eV": 2.84, "r²SCAN_gap_with_the_coupling_eV": 2.84, "valence_top_at": "zone-boundary point k = (0.5, 0.5, −0.5)", "conduction_bottom_at": "Γ", "valence_spin_splitting_meV": 0, "valence_spin_splitting_coefficient_α_eV_Å": 0, "conduction_spin_splitting_meV": 0, "conduction_spin_splitting_coefficient_α_eV_Å": 0}, "measured": ["Measured on P (A17, Cmce): band gap 0.3 eV.", "Measured on P (black phosphorus): band gap 0.3 eV (layered).", "Measured on P (orthorhombic layered black phosphorus, Cmce): band gap 0.3 eV (electrical measurements)."], "structure": {"cell": {"a": 9.238, "b": 8.265, "c": 5.422, "beta": 90.28}, "sites": [["P", "4i", 0.1488, 0, 0.2559], ["P", "4i", 0.2837, 0, 0.9244], ["P", "8j", 0.1452, 0.3674, 0.7457]], "relaxed_in": "r²SCAN+rVV10", "starting_structure": "a calculated one from the Materials Project"}, "ground_state": {"method": "r²SCAN+rVV10", "program": "dft", "energy_above_hull_meV_per_atom": 171, "magnetic_order": "none"}, "notes_on_the_results": {"notes": ["Without the coupling, neither edge is a threefold level that lies clear of the other bands, so no split-off energy is given.", "The remaining notes are on the crystal's structure and ground state.", "The crystal lies 171 meV per atom above another structure of this formula, in space group P2/c, whose strongest bonds, judged by their lengths, form layers."]}, "run_times": {"this_property": ["r²SCAN single point, 2 runs (8 atoms): 3 s (48 k-points) and 5 s (180 k-points) on 4 vCPUs.", "r²SCAN single point with band energies, 2 runs (8 atoms, 48 k-points): 4 s (bands at 53 k-points) and 6 s (bands at 106 k-points) on 4 vCPUs (AMD EPYC).", "r²SCAN+SOC single point with band energies (8 atoms, 48 k-points, with a search for the band edges): 1.7 min on 16 vCPUs (Intel Xeon).", "Together these used 29 vCPU-minutes."]}}